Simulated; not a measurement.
{"formula": "Sr2ScGaS5", "space_group": "Cmc2_1", "property": "relaxed structure and formation energy", "method": {"name": "r²SCAN", "program": "dft", "known_error": "On compounds other than oxides and halides in our tests, it missed measured formation enthalpies by 0.06 eV per atom and volumes by 1.6% on average. Its competing phases and elements may have used any of our builds. Put on one zero, their energies agreed within 0.13 meV per atom in nine of ten, but about one magnetic run in fifty ended in another state."}, "notes": ["A learned potential took the relaxation's first steps, and DFT finished it. No distortion of lower symmetry was looked for, except any that an order of spins or orbitals brings, so the crystal may be unstable against one.", "The hull is built from a list of measured and predicted phases of these elements, in the same method. Most of those were relaxed by a learned potential and then loosely by DFT, which in a few left the potential's cell as it was.", "In our tests the cohesive energies of 22 transition metals missed by 0.4 eV per atom on average, and a compound carries its elements' errors in proportion.", "A label such as Sr1 counts that element's sites, in the structure's order.", "Our list of phases has no other structure of this formula, so none was compared.", "The gap in r²SCAN is typically 20 to 30% too narrow, by our tests."], "structure": {"cell": {"a": 3.861, "b": 17.436, "c": 12.265}, "sites": [["Sr", "4a", 0, 0.1177, 0], ["Sr", "4a", 0, 0.1299, 0.3634], ["Sc", "4a", 0, 0.2101, 0.6566], ["Ga", "4a", 0, 0.4404, 0.2476], ["S", "4a", 0, 0.0502, 0.6421], ["S", "4a", 0, 0.2919, 0.0191], ["S", "4a", 0, 0.3131, 0.3046], ["S", "4a", 0, 0.3509, 0.678], ["S", "4a", 0, 0.4989, 0.9062]], "relaxed_in": "r²SCAN", "before_relaxation": {"source": "a calculated one from the Alexandria database", "space_group": "Cmc2_1", "cell": {"a": 3.877, "b": 17.546, "c": 12.299}, "sites": [["Sr", "4a", 0, 0.1182, 0], ["Sr", "4a", 0, 0.1295, 0.3641], ["Sc", "4a", 0, 0.2109, 0.657], ["Ga", "4a", 0, 0.4399, 0.2463], ["S", "4a", 0, 0.0514, 0.6394], ["S", "4a", 0, 0.2915, 0.0193], ["S", "4a", 0, 0.3124, 0.3048], ["S", "4a", 0, 0.3513, 0.6783], ["S", "4a", 0, 0.4993, 0.906]]}}, "values": {"formation_energy_eV_per_atom": -1.97, "energy_above_hull_meV_per_atom": 13, "cohesive_energy_eV_per_atom": 4.77, "band_gap_eV": 2.28, "gap_is_direct": false, "least_direct_gap_eV": 2.39, "density_g_per_cm3": 3.62, "volume_Å3_per_atom": 22.93, "magnetic_order": "none", "dimensions_of_bonding": 3, "is_polar": true, "nearest_neighbours_Å": {"Ga–S": 2.22, "Sc–S": 2.47, "Sr–S": 2.97}, "neighbours": {"Sr1": "8 S at 2.97 to 3.41 Å", "Sr2": "8 S (7 at 3.00 to 3.27 and 1 at 3.69 Å) [1 more S at 4.15 Å]", "Sc": "6 S at 2.47 to 2.79 Å [ScS₆ octahedron, uneven bonds, angles 84 to 98°]", "Ga": "4 S (1 at 2.22 and 3 at 2.33 Å) [GaS₄ tetrahedron, angles 101 to 117°]", "S1": "2 Ga at 2.33 Å (112° apart), 1 Sc at 2.79 Å and 2 Sr at 3.41 and 3.69 Å", "S2": "2 Sc at 2.56 Å (98° apart) and 3 Sr (2 at 3.04 and 1 at 3.05 Å)", "S3": "1 Ga at 2.33 Å, 2 Sc at 2.68 Å and 3 Sr (1 at 3.27 and 2 at 3.31 Å)", "S4": "1 Sc at 2.47 Å and 4 Sr (2 at 2.97 and 2 at 3.00 Å)", "S5": "1 Ga at 2.22 Å and 4 Sr (2 at 3.01 and 2 at 3.06 Å)"}, "shortest_distances_of_other_pairs_Å": {"Sc–Ga": 3.44, "Sr–Ga": 3.79, "Sr–Sc": 3.86, "Sr–Sr": 3.86, "Sc–Sc": 3.86, "Ga–Ga": 3.86}, "lowest_mixture_of_other_formulas": [{"formula": "SrGa2S4", "space_group": "Fddd", "share_of_atoms": 0.389, "formation_energy_eV_per_atom": -1.379, "structure_is_from": "the Materials Project"}, {"formula": "SrSc2S4", "space_group": "Pnma", "share_of_atoms": 0.389, "formation_energy_eV_per_atom": -2.312, "structure_is_from": "the Materials Project"}, {"formula": "SrS", "space_group": "Fm-3m", "share_of_atoms": 0.222, "formation_energy_eV_per_atom": -2.464, "structure_is_from": "the Materials Project"}], "energy_above_that_mixture_meV_per_atom": 13}, "notes_on_the_results": {"notes": ["Through its 8 S, Sr1 shares faces with 3 Sr, edges with 3 Sr, 3 Sc and 2 Ga, and corners with 4 Sr, 3 Sc and 2 Ga. Through its 8 S, Sr2 shares faces with 3 Sr and 1 Sc, edges with 3 Sr and 2 Sc, and corners with 4 Sr, 2 Sc and 5 Ga. Through its 6 S, Sc shares a face with 1 Sr, edges with 5 Sr, 2 Sc and 2 Ga, and corners with 5 Sr. Through its 4 S, Ga shares edges with 2 Sr and 2 Sc, and corners with 7 Sr and 2 Ga (Ga–S–Ga 112°).", "The formation energy is relative to fcc Sr (ferromagnetic in r²SCAN, unlike the real metal; the moments lower that metal by about 8 meV per Sr atom), hcp Sc (ferromagnetic in r²SCAN, unlike the real metal; the moments lower that metal by about 40 meV per Sc atom), α-Ga and orthorhombic S₈.", "No moments survive from a start with parallel spins.", "The band gap is indirect, from Γ to the zone-boundary point k = (0, 1, 0). The least direct gap lies at Γ. Here k is in the reciprocal axes of the conventional cell."]}, "run_times": {"relaxation_and_ground_state": ["The learned potential PET-MAD, first guess at the structure, which DFT may not use (18 atoms): 8 s on 4 vCPUs (AMD EPYC).", "r²SCAN single point, 2 runs (18 atoms): 30 s (24 k-points, spin-polarised) and 43 s (120 k-points) on 4 vCPUs (AMD EPYC).", "r²SCAN relaxation (18 atoms, 24 k-points, 6 steps): 38 s on 4 vCPUs (AMD EPYC).", "r²SCAN single point with band energies (18 atoms, 24 k-points, bands at 48 k-points): 17 s on 16 vCPUs (AMD EPYC).", "r²SCAN single point with band energies (18 atoms, 24 k-points, bands at 8 k-points): 21 s on 4 vCPUs (AMD EPYC).", "Together these used 14 vCPU-minutes."]}}